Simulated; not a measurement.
{"formula": "TiVSe4", "space_group": "P2/m", "property": "plasma frequency and Fermi velocity", "method": {"name": "r²SCAN+rVV10", "program": "The DFT code and BoltzTraP2 26.3.1", "known_error": "In our tests on 28 metals, its plasma frequencies missed the measured ones by 13% in the median and were mostly too high, most of all in the magnets Fe and FeSn, at 1.7 and 2.6 times the measured."}, "notes": ["BoltzTraP2 interpolated the bands from 1159 irreducible k-points. The sums over the Fermi surface are at 300 K, without spin–orbit coupling. The plasma frequency is Drude's, unscreened. All electrons are taken to have one mean free path λ, which isn't calculated. Correlations that make electrons heavier are left out.", "These are the figures of the magnetic order that is given, and can change much with that order.", "The remaining notes are on the crystal's structure and ground state.", "Without a U, r²SCAN+rVV10 can turn an insulating sulfide or selenide with moments into a metal, as r²SCAN did GaV₄S₈ in our tests, though most such metals had no gap in HSE06 either.", "r²SCAN+rVV10 can give a metal moments that are too large, or that the real one lacks, and can choose the wrong order."], "values": {"plasma_frequency_eV": 2.05, "rms_fermi_velocity_1e5_m_per_s": 3.49, "resistivity_times_mean_free_path_1e-16_ohm_m2": 46.6, "lowest_plasma_frequency_eV": 0.98, "highest_plasma_frequency_eV": 2.49, "resistivity_times_mean_free_path_along_best_axis_1e-16_ohm_m2": 31.9, "resistivity_times_mean_free_path_along_worst_axis_1e-16_ohm_m2": 152, "spin_polarisation_of_current_percent": -8}, "structure": {"cell": {"a": 6.026, "b": 3.465, "c": 6.085, "beta": 90.24}, "sites": [["Ti", "1a", 0, 0, 0], ["V", "1e", 0.5, 0.5, 0], ["Se", "2m", 0.337, 0, 0.7498], ["Se", "2n", 0.1683, 0.5, 0.254]], "relaxed_in": "r²SCAN+rVV10", "starting_structure": "a calculated one from the Materials Project"}, "ground_state": {"method": "r²SCAN+rVV10", "program": "dft", "energy_above_hull_meV_per_atom": 11, "magnetic_order": "ferromagnetic"}, "notes_on_the_results": {"notes": ["The plasma frequency is 2.49 eV along b, 2.34 along a and 0.98 along c, with a root mean square of 2.05.", "The resistivity times λ is 31.9 × 10⁻¹⁶ Ω m² along b, 37.8 along a and 152 along c, with a harmonic mean of 46.6.", "The mean plasma frequency is 1.39 eV for the majority spin and 1.51 eV for the minority spin, which add in squares. In these sums the two spins have 0.22 and 0.06 states per eV and atom, with root-mean-square velocities of 2.68 and 5.48 × 10⁵ m/s. With one relaxation time, the current's spin polarisation is 8%, in favour of the minority spin."]}, "run_times": {"this_property": ["r²SCAN+rVV10 single point with band energies, 5 runs (6 atoms, 640 k-points, spin-polarised): from 16 s (bands at 168 k-points) to 31 s (bands at 1,159 k-points) on 16 vCPUs (AMD EPYC), summing to 1.8 min.", "BoltzTraP2, band interpolation and Boltzmann transport, 3 runs (6 atoms, 10 bands): from 4 s (168 irreducible k-points) to 10 s (1,159 irreducible k-points) on 4 vCPUs (AMD EPYC), summing to 19 s.", "Together these used 30 vCPU-minutes."]}}